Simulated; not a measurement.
{"formula": "Mn2SiO4", "space_group": "Pnma", "property": "relaxed structure and ground state", "method": {"name": "r²SCAN+U (U = 1.7 eV on Mn)", "program": "dft", "in_general": "The crystal is relaxed with density functional theory in a plane-wave PAW code, using r²SCAN+U, with spin. That is r²SCAN, a meta-GGA functional, with Dudarev's U of 1.4 eV on Ti, 1 eV on V, 1 eV on Cr, 1.7 eV on Mn, 2.5 eV on Fe, 2.3 eV on Co, 2.4 eV on Ni, 2.7 eV on Mo and 3 eV on W. DFT starts from a learned potential's guess (PET-MAD or PET-OMat) where that lies near the starting structure, and from the starting structure too where the guess goes far. A few collinear magnetic orders are tried wherever a moment survives, and the relaxation keeps the starting symmetry unless such an order, or an order of the orbitals, lowers it. All this is at 0 K, for perfectly ordered crystals, without zero-point energy, spin–orbit coupling or long-range dispersion forces. Each U acts on the metal's d orbitals, made orthogonal to its neighbours' orbitals. Shinagawa et al. fitted the values to oxides' enthalpies and cathodes' voltages (2026, arXiv:2611.35542), and we refitted V's and Fe's to measured enthalpies, since theirs act on other orbitals and are too strong on these. With a U the d electrons can settle in several states, so the DFT code searches for the lowest within the cell. Where its orbitals have less symmetry than the crystal, the atoms are free to follow. Bonding puts some charge into orbitals that are formally empty, most often under 0.4 of an electron for each orbital and spin, but up to about 0.75 in those that point at the anions around trivalent or tetravalent Mn or Ni. So a d shell's printed occupations add up to more than its ion's count, by about 0.3 for a divalent ion in an oxide, 1 for a trivalent one, 2 for a tetravalent one, and 2 to 4.5 where it is formally empty.", "caveats": ["The reference energies of O₂, F₂, Cl₂ and each metal with a U, and most values of U, were fitted to measured formation enthalpies, which may have included this crystal's."]}, "values": {"volume_Å3_per_atom": 11.63, "density_g_per_cm3": 4.12, "formation_energy_eV_per_atom": -2.529, "band_gap_eV": 2.8, "least_direct_gap_eV": 2.8, "magnetic_order": "antiferromagnetic", "net_spin_moment_μB_per_formula_unit": 0.0, "largest_atomic_spin_moment_μB": 4.26}, "structure": {"cell": {"a": 10.587, "b": 6.272, "c": 4.903}, "sites": [["Mn", "4a", 0, 0, 0], ["Mn", "4c", 0.219, 0.25, 0.4862], ["Si", "4c", 0.4034, 0.25, 0.927], ["O", "4c", 0.0467, 0.25, 0.7104], ["O", "4c", 0.4063, 0.25, 0.2576], ["O", "8d", 0.164, 0.5415, 0.2867]], "relaxed_in": "r²SCAN+U (U = 1.7 eV on Mn)", "starting_structure": "a measured one from the Crystallography Open Database", "before_relaxation": {"space_group": "Pnma", "cell": {"a": 10.6, "b": 6.258, "c": 4.903}, "sites": [["Mn", "4a", 0, 0, 0], ["Mn", "4c", 0.2197, 0.25, 0.488], ["Si", "4c", 0.4034, 0.25, 0.9275], ["O", "4c", 0.044, 0.25, 0.711], ["O", "4c", 0.4069, 0.25, 0.2577], ["O", "8d", 0.1636, 0.5417, 0.2874]]}}, "measured": ["Measured at an unlisted temperature: a = 10.600 Å, b = 6.258 Å and c = 4.903 Å (Yamazaki and Toraya, Journal of Applied Crystallography, 1999; COD 9015849). The relaxed volume is 0.1% larger. In the measured cell, the relaxed fractional coordinates put every atom within 0.03 Å of its measured place."], "notes_on_the_results": {"notes": ["Relaxed Mn₂SiO₄: space group Pnma, 28 atoms in the primitive cell, 11.63 Å³ per atom, 4.12 g/cm³", "Neighbours: Mn1 has 6 O (2 at 2.17, 2 at 2.20 and 2 at 2.25 Å) [MnO₆ octahedron, angles 72 to 108°]. Mn2 has 6 O at 2.13 to 2.33 Å [MnO₆ octahedron, angles 68 to 116°]. Si has 4 O (1 at 1.62, 2 at 1.64 and 1 at 1.66 Å) [SiO₄ tetrahedron, angles 103 to 115°]. O1 has 1 Si at 1.66 Å and 3 Mn (1 at 2.13 and 2 at 2.17 Å). O2 has 1 Si at 1.62 Å and 3 Mn (2 at 2.20 and 1 at 2.28 Å). O3 has 1 Si at 1.64 Å and 3 Mn (1 at 2.15, 1 at 2.25 and 1 at 2.33 Å). The shortest Mn–Si distance is 2.81 Å, Mn–Mn 3.14 Å and Si–Si 3.81 Å.", "Formation energy: −2.529 eV per atom, from Mn's fitted energy, Si (space group Fd-3m) and O₂'s fitted energy.", "Magnetism: antiferromagnetic, with no net moment. Spins are parallel out to 3.36 Å, and opposed in all of the Mn1–Mn2 pairs at 3.68 Å and in all at 3.77 Å. The spins form alternating (001) layers, 2.5 Å apart. The moments within atomic spheres, whose radii are about 0.4 of each atom's shortest bond and so grow with it, are Mn1 ±4.26, Mn2 ±4.23, O1 ±0.03, O2 ±0.07 μB.", "This is the lowest state found from 37 collinear starts. On the structure relaxed from parallel spins, rougher runs with fewer k-points give the states these energies in meV per Mn, by the share of pairs that are opposed: this order (none of Mn1–Mn1 at 3.14 Å and all of Mn1–Mn2 at 3.69 Å), −22; half of Mn1–Mn1 at 3.14 Å and 3/4 of Mn1–Mn2 at 3.69 Å, −21; all of Mn1–Mn1 at 3.14 Å, half of Mn1–Mn2 at 3.69 Å, all of Mn1–Mn1 at 5.82 Å and all at 5.85 Å, −20; parallel, 0. With each relaxed and with the full k-points, this state lies 23 meV per Mn below parallel spins. The list leaves out further states, from −19.9 up.", "Occupations of the d shells' natural orbitals, out of 1 for each spin, with U = 1.7 eV on Mn: Mn1, majority 1.00 × 2, 0.99 × 3 and minority 0.10, 0.09, 0.03, 0.02 × 2; Mn2, majority 1.00 × 2, 0.99 × 3 and minority 0.08, 0.07, 0.03 × 2, 0.02.", "Band gap (r²SCAN+U): 2.80 eV, direct, at Γ. The valence bands are as high at the zone-boundary point k = (0.5, 0, 0), to within 0.01 eV. Here k is in the reciprocal axes of the conventional cell."]}, "run_times": {"this_calculation": ["The learned potential PET-OMat, first guess at the structure, which DFT may not use (28 atoms): 11 s on 4 vCPUs (Intel Xeon).", "r²SCAN+U single point, 23 runs (spin-polarised): from 19 s (28 atoms, 16 k-points, light settings) to 62 s (28 atoms, 24 k-points, light settings) on 4 vCPUs, summing to 12 min.", "r²SCAN+U single point, 19 runs (spin-polarised): from 7 s (28 atoms, 16 k-points, light settings) to 50 s (28 atoms, 120 k-points) on 16 vCPUs, summing to 5.3 min.", "r²SCAN+U relaxation, 3 runs (28 atoms, spin-polarised): from 67 s (36 k-points, 7 steps) to 3.5 min (120 k-points, 6 steps) on 16 vCPUs, summing to 5.8 min.", "r²SCAN+U single point with band energies, 2 runs (28 atoms, 120 k-points, spin-polarised): 38 s (bands at 20 k-points) and 46 s (bands at 89 k-points) on 16 vCPUs (AMD EPYC).", "Together these used 4.2 vCPU-hours."]}}